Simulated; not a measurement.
{"subject": "Diffusion of one Co adatom on Cu(100) with Ru in a quarter of its top layer", "series": ["Adatoms on Cu(100) with Ru in a quarter of its top layer, in which the adatom changes", "Co adatoms on Cu(100), with a solute in a quarter of its top layer, in which the solute changes"], "substrate": "The cell has Cu₇₆Ru₄ and one adatom, in 10.08 × 10.08 Å at 90°, and is 22.6 Å high. It was cut from the fcc crystal (a = 3.564 Å in PBEsol), with close-packed rows along x, and its lowest 32 atoms are held. The added element's arrangement is a chosen model, p(2×2), and wasn't compared with others, such as mixed, clustered or misfitted ones. The clean slab was relaxed in each semilocal method, also from one random shake, which found nothing lower by over 0.02 eV. No other reconstruction was tried, whatever the real face does.", "method": {"PBEsol": "Plane-wave PAW in the DFT code, with a cutoff of 420 eV (the middle of a smooth one), 3 × 3 k-points centred on Γ, Gaussian smearing of 0.15 eV extrapolated to zero, and a dipole correction. Spin is collinear, with a free moment. Each site and saddle is converged to 0.03 eV/Å on DFT's own forces, and each saddle's DFT curvature along its path is negative or nearly zero, unless a doubt says otherwise. Forces had an SCF tolerance of 1e-6 eV an atom, which is looser than the default. Each energy had the default, and the program's search for lower electronic states. In a magnetic slab that search keeps the order of the slab's moments.", "r²SCAN+rVV10": "Converged in the same way at its own lattice constant (-0.1%), with a cutoff of 510 eV. Its points began at PBEsol's, and it had no search of its own for other sites or paths.", "RPBE": "Converged in the same way at its own lattice constant (+3.1%), with a cutoff of 420 eV. PBEsol's points didn't give its barriers, so it had a search of its own, from those paths.", "search": "The learned potential PET-OMat-S v1.0.0, corrected to this case's 23 PBEsol points, proposed the structures. From 9 unlike places it found 1 site and traced 2 paths between sites, and 5 exchanges with one surface atom, of which DFT followed the lowest if it came within about 0.6 eV of the hops. Every energy here is DFT's, but which sites a saddle joins, and the stability of each point in other directions, rest on that corrected potential.", "left_out": "The energies have no zero-point or thermal part, and no spin–orbit coupling. The cell is neutral, and the surface has no defects but those named."}, "known_errors": ["No measurement on a strained, capped, alloyed or partly covered metal was compared. Against 87 measured barriers on flat faces, mostly of metals, r²SCAN+rVV10's median error is 26% (0.08 eV), more often too high than too low, which misses our mark of 20%. Between cases that share an adatom or a substrate and differ by over 0.1 eV, it has the right order in 169 of 186 pairs, with a mean error of 47% of the mean difference. The measurements have errors too, and those of different laboratories sometimes differ severalfold. On the 67 that all three have, the median errors are 25% in r²SCAN+rVV10, 26% in PBEsol and 19% in RPBE.", "Against 26 measured adsorption energies of metal atoms, nearly all on metals, r²SCAN+rVV10's median error is 26% (0.53 eV; always guessing the measured median gives 15%), and it binds too strongly in 21. That misses our mark of 10%.", "A harder search from other starts, begun on another potential, was made for 24 random cases of this sort. It changed none of 31 barriers by over 0.03 eV, and 2 more had a value in only one of the searches. Rearranged structures are only met by chance, and it met one over 0.1 eV below the usual search's lowest in 1 of those cases. In one its lowest site was 1.6 eV (20%) higher.", "In 15 random cases on flat metals, two more layers with a finer k-mesh and more vacuum changed barriers by a mean of 0.01 eV (2% of their mean size) and at most 0.03 eV, and adsorption energies by a mean of 0.04 eV (1% or less of their mean size) and at most 0.14 eV. In 1 case the larger cell gave no barrier. In one more the two cells' lowest sites were unlike structures, 2.8 eV apart.", "In 11 random cases on flat metals, a wider cell changed barriers by a mean of 0.01 eV (3% of their mean size) and at most 0.07 eV, and adsorption energies by a mean of 0.04 eV (1% of their mean size) and at most 0.11 eV. In one more the two cells' lowest sites were unlike structures, 1.1 eV apart."], "meanings": "An adsorption energy is from the clean slab and the free atom, and is negative where the atom binds. A barrier for hopping is the highest saddle on the lowest route that was found from the adatom's lowest site to a copy of it, less that site's energy. A structure counts as rearranged, and not as a site, if an atom of the slab has left its place, or if the adatom lies over 2 Å below where it would touch the slab from above (by covalent radii). In an exchange the adatom takes a surface atom's place, and that atom becomes the adatom. Its barrier also counts from the lowest site.", "doubts": ["Some of these results are doubtful; see the notes after them."], "energies_eV": {"barrier for hopping, in the easiest direction": {"PBEsol": 1.149, "r²SCAN+rVV10": 0.715, "RPBE": 1.005}, "barrier for exchange with a surface atom": {"RPBE": 0.687}, "adsorption energy": {"PBEsol": -4.521, "r²SCAN+rVV10": -3.829, "RPBE": -3.345}}, "not_found": ["The barrier for exchange with a surface atom isn't given in PBEsol and r²SCAN+rVV10, as PBEsol's lowest route slides a whole endless row of the surface, which only so small a cell allows. That route's top lies 0.79 and 0.83 eV above the site."], "agreement_between_methods": ["The barrier for hopping spans 0.434 eV among these 3 methods, or 45% of their mean size.", "The adsorption energy spans 1.176 eV among these 3 methods, or 30% of their mean size.", "They agree on the sign of each energy that more than one of them gives."], "rates_per_second": {"about": "At 25, 100, 250 and 400 °C, for crossing one copy of that saddle from the site that its barrier counts from, by transition-state theory with no tunnelling or recrossing. Every method takes PBEsol's prefactors, which treat the adatom alone, on a held slab, as a quantum harmonic oscillator. The prefactors haven't been checked against measurements, and an error of 0.1 eV in a barrier changes a rate 49-fold at 25 °C and 5.6-fold at 400 °C.", "hopping, in the easiest direction": {"prefactor": "4.9e12, 4.8e12, 4.8e12, 4.8e12 (from vibrations of 4.4, 4.5 and 6.8 THz at the site, and 4.3 and 6.5 THz across the saddle)", "PBEsol": "1.8e-7, 1.5e-3, 4.1e1, 1.2e4", "r²SCAN+rVV10": "4.0e0, 1.1e3, 6.2e5, 2.1e7", "RPBE": "5.0e-5, 1.3e-1, 9.9e2, 1.4e5", "fastest_over_slowest": "2.2e7, 7.3e5, 1.5e4, 1.8e3"}, "exchange with a surface atom": {"prefactor": "4.9e12, 4.8e12, 4.8e12, 4.8e12 (assumed to be that for hopping in the easiest direction, so these rates may be tenfold off or more)", "RPBE": "1.2e1, 2.5e3, 1.1e6, 3.4e7"}}, "routes_in_PBEsol": {"barrier for hopping, in the easiest direction": "Routes of this height span the whole plane. On the corrected potential one of them has 2 moves, of 2.7 and 2.4 Å, and advances by (0.0, -5.0) Å."}, "sites_and_saddles_in_PBEsol": {"lowest site": {"place": "a fourfold hollow", "nearest_neighbours_A": "1 Ru at 2.22, 2 Cu at 2.37, 1 Cu at 2.41", "height_over_the_clean_slab's_outermost_atom_A": 1.47, "most_displaced_atom_of_the_slab": "Cu, by 0.09 Å", "adatom's_Bader_charge_e": 0.14, "adatom's_Hirshfeld_moment_muB": 1.99, "cell's_moment_muB": 3.12, "change_in_the_work_function_eV": -0.3, "atoms_around_the_adatom_A": "Co 0.00 0.00 0.00; Ru 1.20 1.20 -1.43; Cu -1.40 1.22 -1.48; Cu 1.23 -1.40 -1.48; Cu -1.36 -1.36 -1.46; Cu -0.07 -0.07 -3.24; Cu 2.45 -0.08 -3.27; Cu -0.08 2.45 -3.27; Cu -2.59 -0.07 -3.27; Cu -0.07 -2.59 -3.27; Cu 1.18 3.70 -1.54; Cu 3.70 1.18 -1.54"}, "saddle of the hop": {"energy_over_the_lowest_site_eV": 1.149, "place": "0.4 Å from a bridge", "nearest_neighbours_A": "1 Cu at 2.19, 1 Cu at 2.31", "height_over_the_clean_slab's_outermost_atom_A": 1.54, "most_displaced_atom_of_the_slab": "Cu, by 0.37 Å", "adatom's_Bader_charge_e": 0.17, "adatom's_Hirshfeld_moment_muB": 2.08, "cell's_moment_muB": 3.06, "change_in_the_work_function_eV": -0.33, "adatom's_rough_share_of_the_motion_along_the_path": 0.84, "atoms_around_the_adatom_A": "Co 0.00 0.00 0.00; Cu 1.10 0.00 -1.90; Cu -1.66 0.00 -1.61; Ru 0.84 -2.38 -1.43; Ru 0.84 2.38 -1.43; Cu -1.66 -2.50 -1.53; Cu -1.66 2.50 -1.53; Cu -0.38 -1.28 -3.37; Cu -0.38 1.28 -3.37; Cu 3.49 0.00 -1.59"}, "saddle of the exchange, whose barrier isn't given": {"nearest_neighbours_A": "1 Ru at 2.22, 1 Cu at 2.23, 1 Cu at 2.29, 1 Cu at 2.52", "height_over_the_clean_slab's_outermost_atom_A": 1.11, "most_displaced_atom_of_the_slab": "Cu, by 2.12 Å, with its neighbours 1 Co at 2.23, 1 Cu at 2.30, 1 Ru at 2.39, 1 Cu at 2.54, 1 Cu at 2.58 Å", "adatom's_Bader_charge_e": 0.11, "adatom's_Hirshfeld_moment_muB": 1.84, "cell's_moment_muB": 3.14, "change_in_the_work_function_eV": -0.05, "adatom's_rough_share_of_the_motion_along_the_path": 0.52, "atoms_around_the_adatom_A": "Co 0.00 0.00 0.00; Ru 1.35 1.39 -1.08; Cu -0.08 -2.23 0.05; Cu -1.32 1.45 -1.18; Cu 2.06 -1.19 -0.86; Cu -2.24 -1.10 -0.79; Cu 0.03 0.06 -2.76; Cu 0.05 -2.39 -2.80; Cu -2.49 0.09 -2.94; Cu 2.55 0.07 -2.93; Cu 0.03 2.62 -2.92; Ru -3.76 1.23 -1.12; Cu -1.27 -3.74 -1.19; Ru 1.36 -3.74 -1.12; Cu 3.83 1.12 -1.14"}, "end of the exchange": {"nearest_neighbours_A": "1 Ru at 2.34, 1 Cu at 2.40, 1 Ru at 2.45, 2 Cu at 2.46, 1 Cu at 2.47, 1 Cu at 2.49, 1 Cu at 2.50, 1 Cu at 2.56", "height_over_the_clean_slab's_outermost_atom_A": -0.13, "most_displaced_atom_of_the_slab": "Cu, by 2.35 Å, with its neighbours 1 Cu at 2.38, 1 Co at 2.40, 1 Ru at 2.44, 1 Cu at 2.45 Å", "place": "in the place of the atom that it pushed out", "adatom's_Bader_charge_e": 0.07, "adatom's_Hirshfeld_moment_muB": 1.54, "cell's_moment_muB": 2.71, "change_in_the_work_function_eV": -0.24, "atoms_around_the_adatom_A": "Co 0.00 0.00 0.00; Ru 0.03 2.33 0.19; Cu -1.26 -1.11 1.71; Ru 0.07 -2.45 0.16; Cu -1.25 -1.28 -1.68; Cu -1.26 1.24 -1.71; Cu 1.30 1.23 -1.71; Cu 1.30 -1.27 -1.71; Cu 2.49 -0.02 0.10; Cu -2.56 0.06 0.09; Cu 0.02 -0.02 -3.47; Cu -2.50 -2.53 0.13; Cu -2.49 2.54 0.09; Cu 2.55 2.50 0.09; Cu 2.56 -2.54 0.07"}}, "in_the_other_searches": {"RPBE": {"lowest site": {"place": "a fourfold hollow", "nearest_neighbours_A": "1 Ru at 2.27, 2 Cu at 2.45, 1 Cu at 2.50", "size_of_the_adatom's_moment_muB": 2.1}, "saddle of the easiest hop": {"place": "0.3 Å from a bridge", "nearest_neighbours_A": "1 Cu at 2.29, 1 Cu at 2.40", "size_of_the_adatom's_moment_muB": 2.13}}}, "clean_surface": {"work_function_eV": {"PBEsol": 4.93, "r²SCAN+rVV10": 4.81, "RPBE": 4.58}, "top_layer's_d_band_centre_from_the_Fermi_level_eV": {"PBEsol": {"Cu": -2.27, "Ru": -0.93}}, "largest_Hirshfeld_moment_of_an_atom_muB": {"PBEsol": 0.0, "r²SCAN+rVV10": 1.46, "RPBE": 0.95}}, "free_atom": {"moment_muB": {"PBEsol": 3.0, "r²SCAN+rVV10": 3.0, "RPBE": 3.0}}, "notes_on_the_results": {"doubts": ["RPBE converged on a lower saddle than the one given, which the search's last paths don't include, so it may have missed a lower route.", "For the saddle of the hop, the program warned in r²SCAN+rVV10 that it couldn't confirm the electronic state as the lowest.", "The clean slab is magnetic in r²SCAN+rVV10 (up to 1.46 μB on an atom) and RPBE (up to 0.95 μB on an atom), but not in PBEsol. That magnetism may be an error of the functional, which its values then carry."]}, "run_times": ["r²SCAN+rVV10 relaxation of a bulk metal in the DFT code (1 atoms): 8 s on 8 vCPUs (AMD EPYC).", "r²SCAN+rVV10 relaxation of a clean slab (80 atoms): 1,032 s on 16 vCPUs (AMD EPYC).", "PBEsol relaxation of a bulk metal in the DFT code (1 atoms): 7 s on 8 vCPUs (AMD EPYC).", "PBEsol relaxation of a clean slab, 2 runs (80 atoms): 104 to 1,097 s each on 16 vCPUs (AMD EPYC).", "search for sites and paths on the learned potential PET-OMat-S v1.0.0 (81 atoms): 264 s on 8 vCPUs (AMD EPYC).", "PBEsol single points that steer the search in the DFT code, 8 runs (81 atoms): 187 to 460 s each on 16 vCPUs (AMD EPYC, Intel Xeon).", "search for sites and paths on the learned potential PET-OMat-S v1.0.0, corrected to the DFT points so far, 8 runs (81 atoms): 165 to 831 s each on 8 vCPUs (AMD EPYC).", "PBEsol points that settle a minimum, and its search for lower states, in the DFT code, 2 runs (81 atoms): 1,420 to 1,872 s each on 16 vCPUs (AMD EPYC).", "PBEsol points that settle a saddle, and its search for lower states, in the DFT code, 2 runs (81 atoms): 1,343 to 1,384 s each on 16 vCPUs (AMD EPYC).", "PBEsol single point of a clean slab, with the search for lower states, in the DFT code (80 atoms): 1,073 s on 16 vCPUs (AMD EPYC).", "PBEsol states of a free atom in the DFT code (1 atoms): 26 s on 8 vCPUs (AMD EPYC).", "PBEsol single points for the adatom's vibrations in the DFT code, 2 runs (81 atoms): 1,388 to 1,424 s each on 16 vCPUs (Intel Xeon).", "r²SCAN+rVV10 single point of a clean slab, with the search for lower states, in the DFT code (80 atoms): 2,285 s on 16 vCPUs (AMD EPYC).", "r²SCAN+rVV10 states of a free atom in the DFT code (1 atoms): 152 s on 8 vCPUs (AMD EPYC).", "r²SCAN+rVV10 points that settle a minimum, and its search for lower states, in the DFT code (81 atoms): 3,107 s on 16 vCPUs (AMD EPYC).", "r²SCAN+rVV10 points that settle a saddle, and its search for lower states, in the DFT code, 2 runs (81 atoms): 4,503 to 8,400 s each on 16 vCPUs (AMD EPYC, Intel Xeon).", "RPBE relaxation of a bulk metal in the DFT code (1 atoms): 6 s on 8 vCPUs (AMD EPYC).", "RPBE relaxation of a clean slab, 2 runs (80 atoms): 112 to 967 s each on 16 vCPUs (AMD EPYC).", "RPBE single point of a clean slab, with the search for lower states, in the DFT code (80 atoms): 1,193 s on 16 vCPUs (AMD EPYC).", "RPBE states of a free atom in the DFT code (1 atoms): 30 s on 8 vCPUs (AMD EPYC).", "RPBE points that settle a minimum, and its search for lower states, in the DFT code, 4 runs (81 atoms): 1,304 to 5,917 s each on 16 vCPUs (AMD EPYC, Intel Xeon).", "RPBE points that settle a saddle, and its search for lower states, in the DFT code, 5 runs (81 atoms): 1,517 to 4,557 s each on 16 vCPUs (AMD EPYC, Intel Xeon).", "RPBE single points that steer the search in the DFT code, 8 runs (81 atoms): 360 to 1,130 s each on 16 vCPUs (AMD EPYC, AMD EPYC 9755, Intel Xeon)."]}